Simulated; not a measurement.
{"formula": "Y2TiSi2", "space_group": "P4/mbm", "property": "Bader charges", "method": {"name": "r²SCAN, with Bader's analysis of the density", "program": "our DFT code", "known_error": "In our tests on over 100 crystals, our DFT code's and VASP's mean charges of an element differed by 0.01 e in the median, and by about 0.3 e at most, in perchlorates, where our DFT code's match a calculation with all the electrons."}, "notes": ["A Bader charge is not an oxidation state: in a salt it's usually smaller, and in an alloy it also counts how the atoms share the space.", "Our own script averages the atoms' charges, and gives any maximum of the density on a bond between two like atoms of a non-metal or metalloid to those atoms.", "Electrons between the atoms, as in an electride, count as an atom's unless the density has a maximum there.", "The remaining notes are on the crystal's structure and ground state.", "r²SCAN can give a metal moments that are too large, or that the real one lacks, and can choose the wrong order."], "values": {"mean_charges_e": {"Y": 1.52, "Ti": 0.53, "Si": -1.79}, "mean_basin_volumes_Å3": {"Y": 16.4, "Ti": 19.1, "Si": 27.2}}, "structure": {"cell": {"a": 7.094, "c": 4.227}, "sites": [["Y", "4g", 0.1791, 0.6791, 0], ["Ti", "2b", 0, 0, 0.5], ["Si", "4h", 0.3791, 0.8791, 0.5]], "relaxed_in": "r²SCAN", "starting_structure": "a calculated one from the Alexandria database"}, "ground_state": {"method": "r²SCAN", "program": "our DFT code", "energy_above_hull_meV_per_atom": 51, "magnetic_order": "antiferromagnetic"}, "run_times": {"this_property": ["Our DFT code, r²SCAN single point with Bader charges (20 atoms, 200 k-points, spin-polarised): 16 s on 16 vCPUs (AMD EPYC)."]}}